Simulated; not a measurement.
{"material": "amorphous In₅₉Ge₂₂W₁₉ oxide", "family": "amorphous oxide semiconductors", "design": {"base": "In", "second": "W", "second_percent": 19, "third": "Ge", "third_percent": 22, "fourth": null, "fourth_percent": 0}, "nominal_atomic_percent": {"Ge": 7.6, "In": 20.38, "O": 65.46, "W": 6.56}, "method": "One cell of this glass, which learned potentials quenched from the melt and DFT then relaxed. One cell's values scatter about the glass's. Springs kept the hot anions from pairing. So fast a quench leaves more disorder than a real glass has, and the composition may really crystallise or unmix. VASP then calculated the cells in r²SCAN+rVV10 at one k-point, without spin. A cell counts as relaxed if no force is over 0.15 eV/Å. A learned potential proposes how the ions follow a strain or a field, and directions in which it slides are pinned. That can leave one cell's modulus a fifth too high. The moduli are Voigt's averages, an upper bound. Neighbours are counted within 1.32 times the cation's usual distance to its three nearest anions, and their means are over the cations. The mean bond length averages each kind of bond's median. The formation energy is from the elements' crystals and molecules, whose runs had their own cutoff and k-meshes, with no correction. The electrons' responses are plain r²SCAN's. The spectrum is of independent electrons on a finer mesh, with the empty bands raised by HSE06's shift. Tauc's line is fitted where α is 30,000 to 200,000 per cm, and no gap is given where it ends well below the cells' lowest transitions. The index is at 633 nm, from ε∞ in a finite field, with that spectrum's dispersion.", "check_against_measurements": {"summary": "Against measurements on dense films and bulk glasses of oxides and oxynitrides, this method's mean error, and its root-mean-square error in a change, were: density 1% low and 5% (45 cases); Young's modulus 18% low and 21% (29 cases); index 1% high and 3% (34 cases); dielectric constant κ 3% low and 37% (76 cases); Tauc gap 13% low and 23% (31 cases, and 1 with no value). Over amorphous materials of all sorts, they were 1% high and 2% for 50 bond lengths, and 1% high and 13% for 53 coordination numbers. No formation energy or thermal conductivity was compared.", "properties": {"density": {"bar": "met", "least_change_taken_as_resolved": "12%"}, "Young's modulus": {"bar": "missed, with an error in a change of 21% (23% among films), against a bar of 11% and 64% for predicting no change", "least_change_taken_as_resolved": "26%"}, "refractive index": {"bar": "missed, with an error in a change of 4.1% among films, against a bar of 3.5% and 19% for predicting no change", "least_change_taken_as_resolved": "7%"}, "dielectric constant κ": {"bar": "missed, with an error in a change of 37% (45% among films), against a bar of 15% and 90% for predicting no change", "least_change_taken_as_resolved": "57%"}, "mean bond length": {"bar": "missed, with an error in a change of 2.7% among films, against a bar of 2% and 22% for predicting no change", "least_change_taken_as_resolved": "4%"}, "mean coordination number": {"bar": "missed, with an error in a change of 13% (15% among films), against a bar of 10% and 69% for predicting no change", "least_change_taken_as_resolved": "17%"}}}, "atoms_in_the_cell": {"Ge": 8, "In": 20, "O": 64, "W": 6}, "density_g_per_cm3": 6.181, "youngs_modulus_gpa": 77.514, "mean_coordination": 5.294, "mean_bond_length_angstrom": 2.028, "formation_energy_ev_per_atom": -1.902, "bulk_modulus_gpa": 65.988, "shear_modulus_gpa": 29.716, "failures": [], "structure_from_the_learned_potential": {"cubic_cell_side_angstrom": 11.05, "positions_angstrom": {"Ge": [[9.244, 1.332, 2.958], [6.825, 5.152, 9.762], [10.443, 9.713, 2.692], [6.621, 7.695, 0.334], [5.966, 2.086, 2.768], [3.083, 2.269, 7.414], [5.267, 7.647, 5.163], [5.355, 1.107, 8.681]], "In": [[3.224, 0.297, 2.312], [4.05, 3.095, 0.086], [7.539, 5.638, 5.922], [4.586, 4.941, 7.512], [8.279, 5.923, 2.845], [8.137, 9.489, 4.695], [0.811, 2.431, 1.668], [8.305, 3.058, 8.139], [1.279, 0.624, 4.946], [9.535, 10.461, 10.859], [8.795, 2.637, 0.412], [0.848, 4.213, 9.33], [7.353, 1.585, 5.711], [10.026, 3.543, 5.019], [6.273, 10.931, 0.18], [4.753, 8.629, 8.466], [4.587, 10.944, 5.55], [0.088, 6.846, 4.357], [5.195, 5.358, 2.934], [3.608, 6.252, 10.479]], "O": [[7.019, 7.719, 4.745], [3.033, 1.888, 5.685], [10.826, 0.446, 9.463], [4.58, 8.868, 6.213], [10.076, 1.12, 1.32], [5.397, 6.054, 5.927], [6.621, 10.721, 5.36], [7.927, 3.798, 9.999], [10.024, 8.628, 4.026], [1.594, 7.78, 3.165], [2.804, 4.059, 6.697], [10.248, 2.882, 3.041], [3.817, 6.092, 1.606], [0.769, 0.02, 6.872], [2.647, 4.381, 10.338], [5.314, 4.841, 10.546], [4.421, 2.942, 8.353], [6.654, 6.683, 1.78], [5.046, 7.932, 10.638], [8.935, 9.354, 6.617], [0.925, 4.835, 4.687], [8.815, 10.563, 2.922], [10.425, 3.182, 8.315], [4.073, 6.617, 8.495], [0.546, 2.47, 5.852], [0.553, 10.968, 3.151], [7.279, 9.24, 0.779], [3.056, 10.714, 4.25], [6.9, 4.857, 3.94], [5.147, 3.391, 1.935], [1.198, 7.638, 5.96], [8.04, 0.855, 10.629], [1.154, 4.675, 1.8], [8.952, 4.613, 1.295], [1.98, 2.365, 3.529], [8.853, 6.531, 7.391], [8.724, 9.121, 9.508], [10.756, 8.25, 8.281], [3.661, 9.38, 1.805], [6.715, 1.682, 7.733], [4.377, 7.353, 3.672], [4.04, 0.608, 7.535], [3.615, 4.486, 4.143], [2.596, 1.664, 0.922], [10.257, 6.595, 2.25], [1.372, 5.962, 8.244], [7.552, 6.683, 10.21], [2.549, 8.756, 8.378], [9.29, 1.208, 7.33], [1.674, 2.184, 8.449], [2.204, 7.554, 0.483], [11.002, 5.98, 10.505], [6.759, 8.175, 7.838], [5.338, 0.599, 2.018], [5.59, 10.437, 9.236], [6.677, 4.859, 8.013], [10.622, 9.258, 1.058], [5.677, 2.033, 4.476], [8.212, 3.568, 6.124], [5.284, 1.613, 10.388], [7.692, 2.086, 2.296], [10.817, 3.411, 0.06], [9.407, 5.64, 4.68], [9.145, 1.347, 4.718]], "W": [[10.718, 5.279, 1.032], [2.984, 7.743, 2.075], [1.265, 7.669, 7.747], [8.534, 8.253, 7.954], [2.277, 3.641, 4.86], [10.985, 1.262, 7.904]]}}, "structure_relaxed_by_dft": {"cubic_cell_side_angstrom": 11.037, "positions_angstrom": {"Ge": [[9.246, 1.3, 2.956], [6.82, 5.158, 9.734], [10.449, 9.669, 2.679], [6.616, 7.692, 0.332], [5.959, 2.08, 2.775], [3.085, 2.261, 7.42], [5.257, 7.651, 5.152], [5.357, 1.103, 8.678]], "In": [[3.208, 0.292, 2.294], [4.046, 3.105, 0.08], [7.527, 5.624, 5.923], [4.568, 4.95, 7.499], [8.269, 5.935, 2.868], [8.141, 9.485, 4.683], [0.807, 2.443, 1.666], [8.304, 3.034, 8.135], [1.272, 0.606, 4.934], [9.533, 10.462, 10.844], [8.783, 2.647, 0.421], [0.84, 4.201, 9.32], [7.353, 1.565, 5.708], [10.027, 3.538, 5.03], [6.268, 10.921, 0.189], [4.744, 8.637, 8.458], [4.58, 10.94, 5.535], [0.1, 6.836, 4.385], [5.194, 5.356, 2.922], [3.591, 6.257, 10.453]], "O": [[7.013, 7.712, 4.73], [3.037, 1.889, 5.679], [10.831, 0.449, 9.455], [4.553, 8.869, 6.205], [10.074, 1.123, 1.301], [5.373, 6.047, 5.903], [6.61, 10.691, 5.351], [7.913, 3.798, 9.986], [10.039, 8.623, 4.054], [1.59, 7.774, 3.176], [2.78, 4.052, 6.707], [10.245, 2.848, 3.066], [3.804, 6.075, 1.592], [0.768, 11.021, 6.858], [2.649, 4.378, 10.298], [5.303, 4.851, 10.519], [4.438, 2.943, 8.337], [6.656, 6.662, 1.771], [5.034, 7.933, 10.631], [8.91, 9.363, 6.614], [0.922, 4.826, 4.706], [8.813, 10.519, 2.883], [10.415, 3.186, 8.27], [4.06, 6.632, 8.466], [0.538, 2.434, 5.867], [0.554, 10.951, 3.129], [7.281, 9.236, 0.788], [3.05, 10.697, 4.234], [6.892, 4.84, 3.94], [5.152, 3.392, 1.929], [1.256, 7.628, 5.964], [8.026, 0.867, 10.607], [1.147, 4.688, 1.793], [8.954, 4.617, 1.321], [1.967, 2.359, 3.537], [8.85, 6.526, 7.374], [8.714, 9.114, 9.503], [10.732, 8.259, 8.249], [3.629, 9.373, 1.754], [6.718, 1.669, 7.723], [4.378, 7.365, 3.642], [4.029, 0.6, 7.536], [3.615, 4.495, 4.145], [2.599, 1.688, 0.924], [10.235, 6.627, 2.255], [1.364, 5.973, 8.264], [7.549, 6.692, 10.177], [2.539, 8.783, 8.431], [9.28, 1.19, 7.326], [1.675, 2.168, 8.457], [2.157, 7.505, 0.489], [10.938, 5.987, 10.465], [6.738, 8.148, 7.812], [5.328, 0.586, 2.033], [5.612, 10.42, 9.224], [6.666, 4.861, 7.982], [10.618, 9.225, 1.035], [5.662, 2.019, 4.489], [8.207, 3.55, 6.115], [5.258, 1.602, 10.389], [7.689, 2.069, 2.305], [10.802, 3.43, 0.058], [9.403, 5.636, 4.691], [9.134, 1.272, 4.72]], "W": [[10.701, 5.318, 1.031], [2.973, 7.73, 2.068], [1.277, 7.684, 7.759], [8.519, 8.246, 7.946], [2.286, 3.629, 4.864], [10.986, 1.251, 7.878]]}}, "run_times": ["melt and quench on the learned potential PET-MAD-S 1.6 (with VASP's single points, to correct its pressure), 6 runs (98 to 99 atoms): 2,543 to 3,236 s each on 16 vCPUs (AMD EPYC, Intel Xeon).", "r²SCAN+rVV10 relaxation in VASP, 6 runs (98 to 99 atoms): 1,520 to 6,391 s each on 16 vCPUs (AMD EPYC).", "r²SCAN response to a field in VASP, 4 runs (98 to 99 atoms): 2,272 to 3,803 s each on 16 vCPUs (AMD EPYC).", "r²SCAN+rVV10 force constants in VASP, 4 runs (98 to 99 atoms): 1,505 to 1,710 s each on 16 vCPUs (AMD EPYC).", "r²SCAN+rVV10 elastic constants in VASP, 6 runs (98 to 99 atoms): 2,605 to 4,091 s each on 16 vCPUs (AMD EPYC, Intel Xeon).", "HSE06 levels in VASP, 4 runs (98 to 99 atoms): 246 to 360 s each on 16 vCPUs (AMD EPYC).", "r²SCAN optical spectrum in VASP, 4 runs (98 to 99 atoms): 1,943 to 2,441 s each on 16 vCPUs (AMD EPYC)."]}